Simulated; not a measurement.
{"formula": "CrV2O5", "space_group": "Cc", "property": "band gap and magnetic moments under pressure", "method": {"name": "r²SCAN+U (U = 1 eV on Cr and 1 eV on V), from cells of slightly less and more volume with the shape and atoms relaxed, at 0 K", "program": "dft", "known_error": "In our tests of r²SCAN on nine mostly stiff crystals without moments, the gap's dE/d ln V was on average 1.0 eV from the measured one and its dE/dP 7 meV per GPa, though a soft crystal's error per GPa can be many times that, and those tests say nothing of a magnet's slopes."}, "notes": ["The remaining notes are on the crystal's structure and ground state.", "In our tests on oxides, the gap in r²SCAN with a U missed measured ones by 0.5 eV on average, and was about as often too wide as too narrow.", "r²SCAN+U can choose the wrong magnetic order, or give one to a crystal that really has none.", "With a U, an order of the d orbitals can distort a crystal far more than it really does."], "values": {"gap_slope_with_pressure_meV_per_GPa": -6.9, "gap_slope_with_log_volume_eV": 1.48, "least_direct_gap_slope_with_log_volume_eV": 1.42, "log_moment_slope_with_log_volume": 0.22, "hydrostatic_bulk_modulus_GPa": 214}, "structure": {"cell": {"a": 10.005, "b": 5.05, "c": 6.926, "beta": 111.8}, "sites": [["Cr", "4a", 0, 0.0058, 0], ["V", "4a", 0.1311, 0.4931, 0.7244], ["V", "4a", 0.3659, 0.0012, 0.7731], ["O", "4a", 0.0001, 0.1999, 0.7453], ["O", "4a", 0.0776, 0.3398, 0.4437], ["O", "4a", 0.1855, 0.1605, 0.1575], ["O", "4a", 0.302, 0.3584, 0.8359], ["O", "4a", 0.4195, 0.1576, 0.5533]], "relaxed_in": "r²SCAN+U (U = 1 eV on Cr and 1 eV on V)", "starting_structure": "a calculated one from the Open Quantum Materials Database"}, "ground_state": {"method": "r²SCAN+U", "program": "dft", "energy_above_hull_meV_per_atom": 0, "band_gap_eV": 0.58, "magnetic_order": "ferromagnetic"}, "notes_on_the_results": {"notes": ["With 2% less and more volume (steps of 0.02 in ln V), and the shape and atoms relaxed, in the same magnetic order, the pressure changes by +4.46 and −4.09 GPa, which is a bulk modulus of 214 GPa. Each 1% of volume changes a by 0.35%, b by 0.31% and c by 0.38%, and the angles too.", "The r²SCAN+U gap changes by −29 meV when squeezed and by +30 meV when stretched, so dE/d ln V is 1.48 eV and dE/dP is −6.9 meV per GPa.", "The least direct gap changes by −27 meV when squeezed and by +30 meV when stretched, so its dE/d ln V is 1.42 eV and its dE/dP is −6.6 meV per GPa.", "The integral of the spin density's size, which is 0.81 μB per atom, changes by −0.43% when squeezed and by +0.46% when stretched, so d ln m/d ln V is 0.22. The net moment doesn't change.", "The remaining notes are on the crystal's structure and ground state.", "The crystal's relaxation began in space group C2/c with 16 atoms in the primitive cell, and didn't keep that symmetry."]}, "run_times": {"this_property": ["r²SCAN+U relaxation in a fixed cell, 7 runs (16 atoms, 240 k-points, spin-polarised): from 23 s (1 step) to 1.9 min (6 steps) on 16 vCPUs (AMD EPYC), summing to 7.6 min.", "r²SCAN+U single point with band energies, 3 runs (16 atoms, 240 k-points, bands at 69 k-points, spin-polarised): 26 to 30 s each on 16 vCPUs (AMD EPYC), summing to 83 s.", "Together these used 2.4 vCPU-hours."]}}